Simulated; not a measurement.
{"formula": "SrPdZnGa2", "space_group": "I-4m2", "property": "optical response and colour of a metal", "method": {"name": "r²SCAN", "program": "dft", "known_error": "In our tests on 21 metals, its reflectance near 633 nm missed the measured one by 4 percentage points in the median, but by 19 to 28 in copper, TiN and AuAl₂, and in an earlier test by 38 in VN."}, "notes": ["The spectrum is that of independent particles, without local fields or spin–orbit coupling. The free electrons' damping isn't calculated, but taken as 0.1 eV. The transitions between bands are smeared by 0.1 eV, and their lifetimes, which would smooth peaks and dips, are left out.", "A reflectance is a flat surface's at normal incidence, and the colour is that of its mirror reflection in daylight. They and ε are means over polarisations. The film is free-standing and has that mean ε, and the sunlight is AM1.5G. The sphere is far smaller than the wavelength, and a value for a range is a mean over photon energy.", "The lowest plasmon is taken as the first energy at which ε₁ rises through zero with an ε₂ under 2, or under 5 if that zero is sharp. The strongest peak of energy loss can lie far higher. Over 8 eV ε₁ often grazes zero, so the plasmon can be many eV wide, and another zero could have counted. Its energy hasn't been tested against measurement."], "structure": {"cell": {"a": 4.442, "c": 10.242}, "sites": [["Sr", "2a", 0, 0, 0], ["Pd", "2c", 0, 0.5, 0.25], ["Zn", "2d", 0, 0.5, 0.75], ["Ga", "4e", 0, 0, 0.3715]], "relaxed_in": "r²SCAN", "starting_structure": "a calculated one from the Alexandria database"}, "values": {"unscreened_plasma_energy_of_free_electrons_eV": 5.47, "polarisation_of_plasmon_and_onset": "none, as they are those of the mean ε", "lowest_plasmon_eV": 12.25, "interband_onset_eV": null, "reflectance_percent": {"450 nm": 55, "550 nm": 63, "633 nm": 62, "650 nm": 63}, "permittivity_at_633_nm": {"ε1": -7.6, "ε2": 15}, "interband_ε2": {"0.5 eV": 52, "0.75 eV": 40, "1 eV": 21, "1.25 eV": 18, "1.5 eV": 19, "2 eV": 15, "3 eV": 7.1, "5 eV": 5.8}, "plasmonic_quality_−ε1/ε2_at_633_nm": 0.51, "colour_CIELAB": {"L*": 83, "a*": -3, "b*": 7, "C*": 8}, "sunlight_absorbed_by_an_opaque_piece_percent": 34, "daylight_through_a_10_nm_film_percent": 31, "width_of_hyperbolic_range_eV": 0.0, "absorption_of_a_small_sphere_in_water_um2_per_um3": {"400 to 700 nm": 27, "700 to 1350 nm": 5.6}, "mean_interband_ε2_from_800_to_2500_nm": 29}, "ground_state": {"method": "r²SCAN", "program": "dft", "energy_above_hull_meV_per_atom": 41, "magnetic_order": "none"}, "notes_on_the_results": {"notes": ["The free electrons' plasma energy is 5.47 eV (5.4 across c and 5.5 along c). With the transitions between bands, the lowest plasmon lies at 12.25 eV, where the mean ε₁ rises through zero and ε₂, with the free electrons' part, is 0.74.", "The mean ε₂ of the transitions between bands is already over 1 at 0.3 eV, the lowest energy that is looked at, so no onset is given. A clear window, in which it stays under 1 just above the plasmon, is looked for only where the plasmon lies under 5 eV.", "At 633 nm, depending on the polarisation, it reflects 59% across c and 68% along c, a contrast of 10 points by the unrounded values.", "Between 0.5 and 5 eV, a small sphere of it in water absorbs with its most prominent peak at 2.88 eV, where its cross-section for each volume is 50 μm² per μm³ and ε is −2.7 + 3.6i for the polarisation that absorbs most. By 5 eV that cross-section has risen further, to 83. The sphere's plasmon needs ε₁ near −3.5 and a small ε₂.", "From 3.12 eV to 3.87 eV, ε₁ is negative for one polarisation and positive for another. But to count as hyperbolic it has to be larger in size than ε₂ in both, and no such range is 0.05 eV wide. Within that stretch it comes nearest at 3.40 eV, where ε is −2.7 + 6.6i across c and 1.8 + 6.2i along c."]}, "run_times": {"this_property": ["r²SCAN single point with independent-particle optics (5 atoms, 600 k-points, 75 bands, k·p interpolation between the k-points): 53 s on 4 vCPUs (AMD EPYC)."]}}